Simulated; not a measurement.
{"formula": "BaSrPdIn", "space_group": "R3m", "property": "orbital make-up of the electronic states", "method": {"name": "r²SCAN+rVV10, with Löwdin's projections of the states", "program": "our DFT code", "known_error": "In our tests on 61 crystals, our DFT code and VASP agreed within 0.05 eV on a centre and 1 point on a share nine times in ten, but another choice of orbitals often changes a share by 10 to 60% of itself, and typically moves a centre by 0.1 eV, or by 0.3 for an early metal's d and 0.7 for a metal's p."}, "notes": ["Our DFT code projects the states on free atoms' orbitals, made orthogonal by Löwdin's method, and our own script averages over energy, so counts and shares are approximate.", "A shell's centre is the mean energy of the middle 80% of its filled states, over all its element's atoms, and its marks are the means around their 10% and 90% points. Its count includes its share of the bonds, so a formally empty shell has one too.", "Energies are from the Fermi level, and states are counted down to −12 eV, or −17 for Ba 5p, In 5s and In 5p. A shell may have gaps between its marks, so its centre is a mean and needn't be a level. Weight in a distant band can pull a mark far out, and the centre too.", "Densities of states are of both spins, and are converged to about 5%, except beside narrow peaks and in dips. Those at the Fermi level are averaged over about 0.1 eV, so beside a steep edge they take in its tail.", "The rest of the states lies in shells that aren't named, such as most elements' outer s, or in no orbital, as between the atoms. Most metals' empty p shells aren't projected on, so their neighbours' counts and shares take in part of that weight.", "The empty d shells of Ba and Sr are projected on for the shares, and not for the counts.", "The d shells of Ba and Sr are wide enough to take in part of the neighbours' states, so their weight at the Fermi level can be too high.", "These states are calculated without spin–orbit coupling, which would split Ba 5p and In 5p.", "The remaining notes are on the crystal's structure and ground state.", "r²SCAN+rVV10 can give a metal moments that are too large, or that the real one lacks, and can choose the wrong order."], "caution": "The crystal's structure or ground state is in some doubt; see the notes after the results.", "structure": {"cell": {"a": 4.707, "c": 24.233}, "sites": [["Ba", "3a", 0, 0, 0], ["Sr", "3a", 0, 0, 0.1722], ["Pd", "3a", 0, 0, 0.4225], ["In", "3a", 0, 0, 0.758]], "relaxed_in": "r²SCAN+rVV10", "starting_structure": "a calculated one from the Alexandria database"}, "values": {"filled_shells": {"Ba 5p": {"electrons_per_atom": 6.0, "centre_eV": -14.25, "lower_mark_eV": -14.5, "upper_mark_eV": -14.1}, "Pd 4d": {"electrons_per_atom": 9.5, "centre_eV": -2.81, "lower_mark_eV": -3.4, "upper_mark_eV": -2.2}, "In 5s": {"electrons_per_atom": 1.6, "centre_eV": -5.46, "lower_mark_eV": -6.5, "upper_mark_eV": -1.4}, "In 5p": {"electrons_per_atom": 2.7, "centre_eV": -1.72, "lower_mark_eV": -3.6, "upper_mark_eV": -0.2}}, "states_at_the_fermi_level_per_eV_per_atom": 0.81, "mean_states_per_eV_per_atom_in_ranges_from_the_fermi_level": {"−1.5 to 0 eV": 0.58, "−0.3 to 0 eV": 0.88, "0 to 0.3 eV": 0.65, "0 to 1.5 eV": 0.96}, "shares_at_the_fermi_level_percent": {"In 5p": 33, "Ba 5d": 25, "Sr 4d": 19, "Pd 4d": 6, "In 5s": 2, "the rest": 15}, "states_at_the_fermi_level_per_eV_per_atom_of_its_element": {"Ba 5d": 0.81, "Sr 4d": 0.6, "Pd 4d": 0.2, "In 5s": 0.061, "In 5p": 1.08}}, "ground_state": {"method": "r²SCAN+rVV10", "program": "our DFT code", "energy_above_hull_meV_per_atom": 113, "magnetic_order": "ferromagnetic", "kind_of_order_is_decided_in_this_method": false}, "notes_on_the_results": {"notes": ["Within 1.5 eV of the Fermi level the density of states, per eV and atom and averaged over about 0.1 eV, is highest (1.32) at +1.40 eV. Within 1.5 eV of the Fermi level it is lowest (0.29) at −1.20 eV.", "The remaining notes are on the crystal's structure and ground state.", "The magnetic order is undecided, since no order with opposed spins was tried."]}, "run_times": {"this_property": ["Our DFT code, r²SCAN+rVV10 single point with density of states, 6 runs (4 atoms, 16×16×16 k-mesh for the density of states, spin-polarised): from 1.8 min (9×9×9 k-mesh) to 2.7 min (13×13×13 k-mesh) on 16 vCPUs (AMD EPYC), summing to 13 min.", "Of these, the runs added for the analysis of the shells (methods run: r²SCAN+rVV10) used 1.8 vCPU-hours.", "Of these, the runs added for the analysis of the Fermi level (methods run: r²SCAN+rVV10) used 1.7 vCPU-hours.", "A calculation may also rest on runs that weren't added for it."]}}